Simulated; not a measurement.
{"step": "(Cp)* → cyclo[CCHCHCHCH]* + H*", "covered_by": "Si*, 25 in the cell, or 15.8 a nm²", "abbreviations": {"Cp": "cyclopentadienyl, C5H5"}, "face": "PtSi(011)", "about": "Part of a network of reactions for the thermal atomic layer deposition of PtSi on itself. The slab was cut from the crystal at rev-vdW-DF2's lattice (a = 5.657, b = 3.626, c = 5.967 Å), and is 8.2 Å thick, with its lowest 50% of atoms held and Si outermost. In rev-vdW-DF2 it had the lowest surface energy of 37 endings of 9 low-index faces that aren't polar, each in its smallest cell, at chemical potentials midway between those of the film's equilibria with its two neighbouring solids. In rev-vdW-DF2's tests of this slab with Cl, CO and an adatom, a finer k-mesh than the energies' moved an energy of adsorption by up to 0.02 eV (1.4%), and more held layers by 0.11 eV (9.7%), where the percentages are of those energies' mean size.", "method": "Plane-wave PAW DFT in our DFT code. rev-vdW-DF2 made the structures and vibrations, from starts that learned potentials proposed, and r²SCAN+rVV10, optB88-vdW and RPBE are single points on those structures. optB88-vdW is close kin to rev-vdW-DF2, so their agreement shows little. RPBE has no dispersion, so it binds large fragments too weakly, to the slab and to each other. A star marks what is adsorbed. Energies are electronic, with no zero-point energy unless they say so. PET-MAD ran with D3 dispersion. The slab is Pt48Si48, with its lowest 48 atoms held, in a cell of 1.58 nm² by 27.5 Å, with a dipole correction. Its k-mesh is 2×2 shifted for structures and 2×2 shifted for energies, which are extrapolated from a Gaussian smearing of 0.2 eV. Each energy had a search for lower electronic states. rev-vdW-DF2's also tested for a magnet, and the other methods have spin only where it found one. In a bond or a structure the slab's atoms are marked (s) and the layer's (l), and z is from the slab's highest atom under the layer alone. Atoms count as bonded within 1.22 times the sum of their covalent radii plus 0.1 Å, and hollows of different stacking aren't told apart. Wavenumbers are with the slab held still, so by the reduced mass the stretch of a bond to one of its atoms is too low, by up to about half where that atom is much the lighter. The layer is held still too, so the stretch of a heavy atom's bond to one of its light atoms can be several times too low. The layer serves as the surface. Its atoms stay near their places in the lowest arrangement found in which all touch the slab, and none of the slab's moves by over about 1.8 Å. Each energy is taken against that layer alone. Whatever the equation names is added to the whole layer. Whether such a layer would form, or last at a process's temperature, isn't tested here. Each reactant and product is at its lowest found, in a cell of its own with the whole layer.", "the_layer_alone_in_rev-vdW-DF2": {"copies_by_their_bonds": {"Si to 1 Pt and 1 Si": 13, "Si to 1 Si": 7, "Si to 1 Pt and 2 Si": 2, "Si to 2 Pt and 1 Si": 2, "no bond to the slab": 1}, "contacts_of_bonding_length_between_copies": {"Si–Si": 39}, "it_rebuilds_the_face": "It moves atoms of the slab by up to about 0.8 Å."}, "search": "The learned potential PET-MAD began 18 scans and 40 guesses with the bonds half made, and refined the lowest. DFT tried 1 of its lowest paths, and a lower one may exist. Moves between sites are taken to be faster than the step.", "known_errors": ["Against 15 barriers of small molecules on Ru, Rh, Ir and NiAl, derived from measurements (three are those of functionals that match molecular beams, one of them RPBE), the mean absolute error was 0.41 eV (46% of the mean size) in rev-vdW-DF2, 0.50 (55%) in r²SCAN+rVV10, 0.35 (39%) in optB88-vdW and 0.16 (18%) in RPBE. On average rev-vdW-DF2 put the 7 from the gas 0.56 eV (77%) too low, the 5 splittings on the surface 0.29 eV (31%) too low and the 3 recombinations 0.28 eV (22%) too high. In rev-vdW-DF2, 29 differences between them of over 0.2 eV (0.87 on average) were 58% off, and 86% had the right sign. So rev-vdW-DF2 missed our pass mark (0.2 eV and 25%, with differences under 50% off and 85% right in sign). RPBE met it. Trends between faces are barely tested. No measured case had a halogen, a precursor or a large ligand, or was on Mo or a silicide.", "That check is of clean faces. Among spectators only two values were checked, water's binding among O on Ru and CO's barrier to burning among O on Rh (with 0.44 of a layer, against the measured 0.5), and the mean absolute error was 0.18 eV (20% of the mean size) in rev-vdW-DF2, 0.33 (37%) in r²SCAN+rVV10, 0.18 (21%) in optB88-vdW and 0.27 (30%) in RPBE. These are too few for a pass.", "A lower arrangement may exist. A fragment that is no step's reactant has seldom had such a start.", "Of 161 random states and tops on covered faces, a search twice as long from another seed found one lower by over 0.1 eV for 29 (18%), by 1.12 eV at most, and only a higher one for 25. It found one for 1 of the 2 that had none.", "In 14 random cases with no spin in the narrower cells, VASP's r²SCAN+rVV10 gave the saddles' heights over their two ends within 0.008 eV of this program's on average (1.0% of their mean size), and 0.04 eV at worst."], "outcome": "The top is a saddle that was converged on DFT's forces, with a negative curvature along its mode. DFT relaxations from its two sides gave the structures before and after it. Those could stop at 0.05 eV/Å, so either may be a shelf and no true minimum.", "top_above_the_reactants_eV": {"covered": {"rev-vdW-DF2": 1.44, "r²SCAN+rVV10": 1.47, "optB88-vdW": 1.44, "RPBE": 1.34, "range": "0.13 eV, 9% of their mean size (0.03 eV without RPBE)"}}, "top_above_the_products_eV": {"covered": {"rev-vdW-DF2": 1.69, "r²SCAN+rVV10": 1.72, "optB88-vdW": 1.83, "RPBE": 1.49, "range": "0.34 eV, 20% of their mean size (0.14 eV without RPBE)"}}, "reaction_energy_eV": {"covered": {"rev-vdW-DF2": -0.25, "r²SCAN+rVV10": -0.25, "optB88-vdW": -0.39, "RPBE": -0.15, "range": "0.24 eV, 92% of their mean size (0.14 eV without RPBE)", "signs": "agree"}, "clean": {"rev-vdW-DF2": -0.09, "r²SCAN+rVV10": -0.19, "optB88-vdW": -0.17, "RPBE": -0.25}}, "rates": {"about": "By transition-state theory, at kT/h over the highest in free energy of the top and the two sides, with no tunnelling, diffusion or count of equivalent paths. Where two fragments meet, a constant is per site, and is to be multiplied by both coverages. The adsorbate's atoms vibrate harmonically on a rigid slab, with imaginary modes and those under 50 cm⁻¹ raised to that, which understates the entropy of what is loosely bound. They leave out the layer's own vibrations and the entropy of its arrangements.", "°C": [200, 300, 400], "forward": {"rev-vdW-DF2_zero_point_change_to_the_top_eV": -0.21, "rev-vdW-DF2_prefactor_over_the_top_at_300_°C_per_s": "3.9e+14", "log10_rate_constant_per_s": {"rev-vdW-DF2": [1.4, 3.8, 5.6], "r²SCAN+rVV10": [1.1, 3.6, 5.3], "optB88-vdW": [1.4, 3.8, 5.6], "RPBE": [2.5, 4.7, 6.3], "range": [1.4, 1.1, 1.0], "range_without_RPBE": [0.3, 0.2, 0.3]}}, "backward": {"rev-vdW-DF2_zero_point_change_to_the_top_eV": -0.11, "rev-vdW-DF2_prefactor_over_the_top_at_300_°C_per_s": "5.1e+13", "log10_rate_constant_per_s": {"rev-vdW-DF2": [-3.2, -0.1, 2.0], "r²SCAN+rVV10": [-3.5, -0.4, 1.7], "optB88-vdW": [-4.7, -1.4, 0.9], "RPBE": [-1.1, 1.6, 3.5], "range": [3.6, 3.0, 2.6], "range_without_RPBE": [1.5, 1.3, 1.1]}}}, "in_rev-vdW-DF2": {"apart": {"(Cp)*": "C to 1 Si (×3)", "cyclo[CCHCHCHCH]*": "C to 1 Si (×2)", "H*": "H to 1 Si"}, "along_the_path": {"before": {"eV_against_the_top_on_the_structures_mesh": -1.29, "parting_C3–H4_Å": 1.1, "bonded": "C to 1 Si"}, "top": {"eV_against_the_top_on_the_structures_mesh": 0.0, "parting_C3–H4_Å": 1.69, "bonded": "C to 1 Si; H to 1 Si"}, "after": {"eV_against_the_top_on_the_structures_mesh": -0.47, "parting_C3–H4_Å": 2.69, "bonded": "C to 1 Si; H to 1 Si"}}, "at_the_top": {"bonds_to_the_slab_Å": {"C3–Si(l)": [1.83], "H4–Si(l)": [1.65]}, "own_bonds_Å": {"C1–C3": 1.46, "C3–C5": 1.45, "C5–C7": 1.38, "C1–C9": 1.38, "C7–C9": 1.44}, "bader_charge_e": -1.24, "bader_charges_e": {"C1": -0.07, "C3": -0.86, "C5": -0.07, "C7": -0.05, "C9": -0.04}, "work_function_eV": {"the_layer_alone": 4.58, "with_it": 4.92}, "wavenumbers_cm-1": "744i 29 36 95 210 240 278 561 597 672 697 726 804 838 846 872 997 1032 1055 1075 1122 1162 1263 1341 1396 1467 3100 3103 3120 3133", "structure_Å": "C1 0.00 0.00 4.94; H2 -0.71 -0.77 4.63; C3 0.34 1.18 4.16; H4 1.46 0.27 3.27; C5 1.31 1.93 4.94; H6 1.76 2.88 4.65; C7 1.59 1.20 6.08; H8 2.30 1.47 6.85; C9 0.78 0.01 6.08; H10 0.78 -0.76 6.85; Si(l) -0.52 1.80 2.66; Si(l) 2.62 -0.04 2.14"}}, "notes": ["On the clean face's lowest proposed path DFT found no saddle, as it only falls towards the products, so there is no top to compare."], "doubts": ["Some of these results are doubtful; see the notes after them."], "notes_on_the_results": {"doubts": ["(Cp)* moves an atom of the slab or the layer by 1.2 Å, so it doesn't simply lie on the face as that was cut.", "In rev-vdW-DF2 1 of 5 starts of (Cp)* didn't stay as they were. The lowest of those moved an atom of the surface by 1.6 Å, 0.11 eV above the given state.", "cyclo[CCHCHCHCH]* moves an atom of the slab or the layer by 1.38 Å, so it doesn't simply lie on the face as that was cut.", "H* moves distant atoms of the slab or the layer by up to 0.87 Å, so its energy may include a change of the face itself.", "In rev-vdW-DF2 1 of 5 starts of H* didn't stay as they were. The lowest of those moved an atom of the surface by 1.7 Å, 0.22 eV below the given state, which may be short-lived.", "The top moves distant atoms of the slab or the layer by up to 0.67 Å, so its energy may include a change of the face itself."]}, "run_times": ["a search for a fragment's layers with the learned potential PET-MAD (124 atoms): 2,722 s on 16 vCPUs (AMD EPYC).", "anneals by molecular dynamics, and relaxations with a learned potential, and not DFT (121 atoms): 119 s on one shared H100.", "relaxations with a learned potential, and not DFT (121 atoms): 1 s on one shared H100.", "rev-vdW-DF2 relaxation of a slab in our DFT code, 5 runs (121 atoms): 138 to 218 s each on 16 vCPUs (AMD EPYC, Intel Xeon).", "rev-vdW-DF2 single point on a slab in our DFT code, with a search for lower electronic states, 4 runs (121 to 131 atoms): 43 to 455 s each on 16 vCPUs (AMD EPYC, Intel Xeon).", "a search for a fragment's poses with the learned potential PET-MAD (131 atoms): 933 s on 16 vCPUs (AMD EPYC).", "a search for a step's saddles with the learned potential PET-MAD (131 atoms): 2,503 s on 16 vCPUs (Intel Xeon).", "rev-vdW-DF2 search for a saddle and its ends in our DFT code, with the learned potential PET-MAD choosing the steps (131 atoms): 1,061 s on 16 vCPUs (AMD EPYC).", "r²SCAN+rVV10 single point on a slab in our DFT code, with a search for lower electronic states, 2 runs (121 to 131 atoms): 398 to 707 s each on 16 vCPUs (Intel Xeon).", "optB88-vdW single point on a slab in our DFT code, with a search for lower electronic states, 2 runs (121 to 131 atoms): 41 to 80 s each on 16 vCPUs (AMD EPYC, Intel Xeon).", "RPBE single point on a slab in our DFT code, with a search for lower electronic states, 2 runs (121 to 131 atoms): 43 to 62 s each on 16 vCPUs (AMD EPYC, Intel Xeon).", "rev-vdW-DF2 force constants of an adsorbate by finite differences in our DFT code, 2 runs (131 atoms): 792 to 796 s each on 16 vCPUs (AMD EPYC)."]}